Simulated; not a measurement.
{"formula": "Rb2PbGe2S6", "space_group": "C2/c", "property": "relaxed structure and formation energy", "method": {"name": "r²SCAN+rVV10", "program": "dft"}, "notes": ["A learned potential took the relaxation's first steps, and DFT finished it. No distortion of lower symmetry was looked for, except any that an order of spins or orbitals brings, so the crystal may be unstable against one.", "The values with spin–orbit coupling rest on a further run, with no atom moved. All the others leave it out. In our tests on four compounds of Pb, formation energies lay 0.12 eV per atom below measured enthalpies on average without the coupling, and 0.03 below with it.", "The hull is built from a list of measured and predicted phases of these elements, in the same method. Most of those were relaxed by a learned potential and then loosely by DFT, which in a few left the potential's cell as it was.", "Without spin–orbit coupling, which lowers free atoms of Tl, Pb, Bi and Po, the cohesive energy is too high.", "A label such as S1 counts that element's sites, in the structure's order.", "The formation energy is relative to bcc Rb, fcc Pb, diamond Ge and orthorhombic S₈.", "Our list of phases has no other structure of this formula, so none was compared.", "The gap in r²SCAN+rVV10 is typically 20 to 30% too narrow, by our tests."], "values": {"formation_energy_eV_per_atom": -0.885, "energy_above_hull_meV_per_atom": 0, "cohesive_energy_eV_per_atom": 3.73, "band_gap_eV": 2.45, "gap_is_direct": false, "least_direct_gap_eV": 2.59, "density_g_per_cm3": 3.86, "volume_Å3_per_atom": 28.01, "magnetic_order": "none", "formation_energy_with_spin_orbit_eV_per_atom": -0.861, "band_gap_with_spin_orbit_eV": 2.37, "least_direct_gap_with_spin_orbit_eV": 2.51, "dimensions_of_bonding": 3, "is_polar": false, "nearest_neighbours_Å": {"Ge–S": 2.16, "Pb–S": 2.86, "Rb–S": 3.34}, "neighbours": {"Rb": "8 S at 3.34 to 3.96 Å and 2 Ge at 3.94 and 3.99 Å [1 more S at 4.39 Å]", "Pb": "6 S (2 at 2.86, 2 at 3.01 and 2 at 3.15 Å)", "Ge": "4 S (1 at 2.16, 1 at 2.18 and 2 at 2.28 Å) [GeS₄ tetrahedron, angles 94 to 114°]", "S1": "1 Ge at 2.18 Å, 2 Pb at 2.86 and 3.15 Å and 2 Rb at 3.38 Å", "S2": "1 Ge at 2.16 Å, 1 Pb at 3.01 Å and 3 Rb (2 at 3.34 and 1 at 3.42 Å)", "S3": "2 Ge at 2.28 Å (86° apart) and 3 Rb (1 at 3.50, 1 at 3.59 and 1 at 3.96 Å)"}, "shortest_distances_of_other_pairs_Å": {"Ge–Ge": 3.1, "Pb–Ge": 3.5}, "lowest_mixture_of_other_formulas": [{"formula": "Rb2Ge2S5", "space_group": "C2/c", "share_of_atoms": 0.818, "formation_energy_eV_per_atom": -0.922, "structure_is_from": "the Materials Project"}, {"formula": "PbS", "space_group": "Fm-3m", "share_of_atoms": 0.182, "formation_energy_eV_per_atom": -0.671, "structure_is_from": "the Materials Project"}], "energy_above_that_mixture_meV_per_atom": -8}, "structure": {"cell": {"a": 9.426, "b": 14.603, "c": 8.953, "beta": 90.02}, "sites": [["Rb", "8f", 0.0981, 0.142, 0.4788], ["Pb", "4e", 0, 0.4878, 0.25], ["Ge", "8f", 0.1829, 0.3403, 0.9425], ["S", "8f", 0.0437, 0.3676, 0.5392], ["S", "8f", 0.2058, 0.0462, 0.1591], ["S", "8f", 0.2249, 0.2025, 0.8325]], "relaxed_in": "r²SCAN+rVV10", "before_relaxation": {"source": "a guess, made by putting other elements into another crystal's structure, and relaxing or resizing it with learned potentials", "space_group": "C2/c", "cell": {"a": 9.559, "b": 14.81, "c": 9.148, "beta": 90.42}, "sites": [["Rb", "8f", 0.0995, 0.1389, 0.4863], ["Pb", "4e", 0, 0.493, 0.25], ["Ge", "8f", 0.1835, 0.3391, 0.9419], ["S", "8f", 0.0394, 0.3679, 0.5386], ["S", "8f", 0.2065, 0.0512, 0.1636], ["S", "8f", 0.2212, 0.2015, 0.8387]]}}, "notes_on_the_results": {"notes": ["Through its 6 S, Pb shares edges with 2 Pb and 2 Ge, and corners with 2 Ge. Through its 4 S, Ge shares edges with 1 Pb and 1 Ge, and a corner with 1 Pb. That count leaves out Rb.", "The relaxed crystal is itself among the listed phases, one built by analogy with a form of K₂PbGe₂S₆.", "No moments survive from a start with parallel spins.", "The band gap is indirect, from a point near k = (0.22, 0, 0.42) to Γ. The least direct gap lies at a point near k = (0.31, 0, −0.48). Here k is in the reciprocal axes of the conventional cell."], "on_the_method": {"known_error": "On compounds with a large volume per atom in our tests, it missed measured formation enthalpies by 0.06 eV per atom and volumes by 1.7% on average. Its competing phases and elements may have used any of our builds. Put on one zero, their energies agreed within 0.13 meV per atom in nine of ten, but about one magnetic run in fifty ended in another state."}}, "run_times": {"relaxation_and_ground_state": ["The learned potential PET-MAD, first guess at the structure, which DFT may not use (22 atoms): 9 s on 4 vCPUs (AMD EPYC).", "r²SCAN+rVV10 single point, 2 runs (22 atoms): 10 s (72 k-points) and 13 s (16 k-points, spin-polarised) on 16 vCPUs (Intel Xeon).", "r²SCAN+rVV10 single point (22 atoms, 12 k-points): 18 s on 4 vCPUs (Intel Xeon).", "r²SCAN+rVV10 relaxation (22 atoms, 16 k-points, 6 steps): 15 s on 16 vCPUs (Intel Xeon).", "r²SCAN+rVV10 single point with band energies, 4 runs (22 atoms, 16 k-points): from 8 s (bands at 33 k-points) to 28 s (bands at 61 k-points) on 16 vCPUs, summing to 59 s.", "r²SCAN+rVV10+SOC single point with band energies (22 atoms, 12 k-points, bands at 13 k-points): 23 s on 16 vCPUs (Intel Xeon).", "Together these used 34 vCPU-minutes."]}}